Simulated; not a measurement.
{"formula": "Li6PuO6", "space_group": "R-3m", "property": "band gap", "method": {"name": "HSE06, without phonons or spin–orbit coupling", "program": "dft", "known_error": "We have no test on such magnets, and in our tests on four magnetic dioxides of actinides HSE06 missed the measured gap by 0.3 eV on average."}, "notes": ["Whether the gap is direct is judged in the zone of the magnetic cell, which is twice as large as the crystal's primitive cell and folds its bands.", "HSE06 with spin–orbit coupling isn't set up here for magnets.", "Spin–orbit coupling, which is left out, splits a partly filled f shell, and may change this gap markedly.", "The remaining notes are on the crystal's structure and ground state.", "A partly filled 5f shell has several states in r²SCAN, and a calculation can end in one that is up to 0.1 eV per atom above the lowest, with another gap and another ranking of the magnetic orders.", "r²SCAN puts the filled 5f levels of plutonium too high and the empty ones too low, so the real gap may be much wider than r²SCAN's, as it was by 1.5 to 2 eV in our tests of three dioxides.", "The ground state's two gaps alone don't show whether spin–orbit coupling has inverted the bands.", "r²SCAN can choose the wrong magnetic order, or give one to a crystal that really has none."], "caution": "Some of these results are doubtful; see the notes after them.", "values": {"band_gap_eV": 2.9, "gap_type": "indirect", "least_direct_gap_eV": 2.94, "band_gap_with_spin_orbit_eV": null}, "structure": {"cell": {"a": 8.313, "c": 7.342}, "sites": [["Li", "18f", 0.3531, 0, 0], ["Pu", "3a", 0, 0, 0], ["O", "18h", 0.1228, 0.8772, 0.1474]], "relaxed_in": "r²SCAN", "starting_structure": "a calculated one, made by putting other elements into a structure from the Materials Project or the Crystallography Open Database and relaxing it with the learned potential PET-OMat"}, "ground_state": {"method": "r²SCAN", "program": "dft", "energy_above_hull_meV_per_atom": 1, "band_gap_eV": 0.91, "band_gap_with_spin_orbit_eV": 0.26, "magnetic_order": "antiferromagnetic"}, "notes_on_the_results": {"notes": ["HSE06's state is the lower of two that were found with the d or f orbitals filled differently, by 57 meV per atom.", "The remaining notes are on the crystal's structure and ground state.", "The ground state's moments on plutonium are the spins alone, without the orbital moments that spin–orbit coupling brings. The real moments on plutonium, and their order, may be quite different, or they may vanish."]}, "run_times": {"this_property": ["HSE06 single point with band energies, 2 runs (26 atoms, 3×3×3 k-mesh, bands at 4 k-points, spin-polarised): 5.1 to 7.4 min each on 16 vCPUs (AMD EPYC).", "PBEsol+U single point, 2 runs (26 atoms, 9 k-points, spin-polarised): 5 to 6 s each on 4 vCPUs (AMD EPYC).", "PBEsol+U search for the lowest filling of the orbitals (26 atoms, 9 k-points, spin-polarised, light settings): 63 s on 4 vCPUs (AMD EPYC).", "Together these used 3.4 vCPU-hours."]}}